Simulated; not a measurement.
{"formula": "LiCo(PO4)F", "space_group": "P-1", "property": "altermagnetism and spin splitting", "method": {"name": "r²SCAN+U (U = 2.3 eV on Co)", "program": "dft", "known_error": "Its classing of a given order agreed with a second analysis for all 137 antiferromagnets in our tests, so it is as sure as the calculated order and structure."}, "notes": ["These values belong to the calculated collinear order, which may well not be the real one, and another order would have others.", "The remaining notes are on the crystal's structure and ground state.", "In our tests on oxides, the gap in r²SCAN with a U missed measured ones by 0.5 eV on average, and was about as often too wide as too narrow.", "r²SCAN+U can choose the wrong magnetic order, or give one to a crystal that really has none."], "values": {"is_altermagnet": false, "largest_spin_moment_within_a_sphere_μB": 3.07}, "structure": {"cell": {"a": 5.099, "b": 5.276, "c": 7.27, "alpha": 110.36, "beta": 105.13, "gamma": 98.62}, "sites": [["Li", "2i", 0.0709, 0.4315, 0.8083], ["Co", "1a", 0, 0, 0], ["Co", "1h", 0.5, 0.5, 0.5], ["P", "2i", 0.4471, 0.1242, 0.7668], ["O", "2i", 0.2324, 0.767, 0.1131], ["O", "2i", 0.2921, 0.1522, 0.9271], ["O", "2i", 0.341, 0.3128, 0.6614], ["O", "2i", 0.3693, 0.8187, 0.6115], ["F", "2i", 0.132, 0.3312, 0.2688]], "relaxed_in": "r²SCAN+U (U = 2.3 eV on Co)", "starting_structure": "a calculated one from the Materials Project"}, "ground_state": {"method": "r²SCAN+U", "program": "dft", "energy_above_hull_meV_per_atom": 18, "magnetic_order": "antiferromagnetic", "kind_of_order_is_decided_in_this_method": false}, "notes_on_the_results": {"notes": ["In the calculated order, spins are opposed in all of the Co1–Co2 pairs at 3.63 Å and in all of the Co1–Co1 pairs at 5.10 Å. An element's sites are numbered as they come in the structure. The real crystal's pattern can be another.", "It isn't an altermagnet, since a translation takes one spin's atoms to the other's, which makes the two spins' bands the same at every k-point. None of the orders that were searched is one."]}}